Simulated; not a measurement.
{"material": "amorphous C₈₀B₁₅Si₅ at 2.995 g/cm³", "nominal_atomic_percent": {"B": 15.0, "C": 80.0, "Si": 5.0}, "how_its_cells_were_made": "Learned potentials (NEPs) cooled 6 melts of about 100 atoms (starting temperature 4600 to 5100 K) at 11 to 660 K/ps, at the stated density. Of several coolings of each, the amorphous one of lowest energy was annealed by the learned potential PET-MAD. The amorphous ones were 6 from NEP89. VASP, in r²SCAN+rVV10 without spin, then relaxed each glass's atoms at 0 K. Springs hindered gas molecules from forming while it was hot. The density is an input. So fast a quench leaves far more dangling bonds than a real film has, and the composition may really crystallise or unmix.", "cell": "Number 5 of 6. One cell's values scatter about the glass's.", "atoms_in_the_cell": {"B": 16, "C": 82, "Si": 5}, "structure": {"method": "A learned potential's quench, last relaxed in r²SCAN+rVV10 by our DFT code.", "cubic_cell_side_angstrom": 8.962, "positions_angstrom": {"B": [[8.46, 0.53, 2.91], [0.23, 3.02, 2.37], [2.03, 7.62, 3.05], [7.73, 5.27, 2.76], [2.26, 4.49, 1.41], [0.78, 5.32, 6.11], [3.78, 2.15, 2.51], [5.15, 6.45, 0.32], [5.8, 2.34, 8.05], [0.01, 4.45, 0.18], [7.87, 6.77, 7.26], [1.53, 6.84, 8.01], [3.41, 8.56, 8.14], [3.92, 0.41, 3.01], [6.76, 8.71, 5.35], [2.51, 5.24, 6.04]], "C": [[4.65, 6.94, 2.78], [2.76, 8.8, 3.84], [6.79, 6.17, 6.3], [1.09, 1.96, 5.53], [3.26, 5.89, 7.18], [6.01, 0.8, 7.52], [2.68, 2.92, 3.36], [4.77, 1.31, 3.9], [5.38, 6.56, 6.79], [5.01, 8.88, 8.3], [4.57, 5.26, 7.37], [4.63, 3.09, 1.61], [1.65, 3.88, 2.74], [5.49, 4.24, 5.29], [1.2, 5.26, 3.48], [0.22, 7.67, 1.03], [5.77, 0.68, 6.03], [8.14, 2.9, 0.94], [6.88, 7.35, 1.79], [7.16, 3.21, 7.78], [7.37, 4.23, 8.9], [3.52, 3.63, 4.3], [6.23, 4.7, 0.53], [6.89, 4.79, 5.54], [5.06, 0.72, 0.67], [8.84, 7.25, 4.82], [2.92, 6.4, 5.08], [6.28, 5.07, 1.98], [0.41, 6.73, 7.01], [7.39, 7.33, 5.42], [0.95, 5.38, 1.01], [6.9, 1.28, 5.06], [2.69, 0.82, 7.51], [5.5, 3.92, 2.69], [2.92, 8.55, 0.78], [7.18, 7.73, 8.32], [0.21, 5.6, 4.67], [4.51, 4.01, 6.42], [2.86, 7.27, 7.34], [3.7, 3.98, 0.66], [7.36, 0.25, 7.95], [8.58, 0.97, 8.11], [3.25, 6.59, 2.48], [5.66, 6.48, 1.76], [2.31, 1.86, 8.54], [4.85, 4.08, 4.06], [3.26, 3.08, 8.45], [3.11, 3.84, 5.64], [8.4, 2.46, 8.38], [1.38, 6.74, 0.53], [6.24, 1.68, 3.76], [6.64, 2.98, 2.99], [2.38, 7.61, 5.89], [6.93, 2.26, 1.63], [8.01, 3.47, 3.55], [4.33, 0.88, 5.47], [5.64, 2.17, 0.75], [6.49, 7.36, 4.21], [0.31, 5.79, 2.37], [0.54, 3.51, 7.94], [4.33, 7.11, 5.25], [3.82, 0.54, 1.49], [2.32, 2.7, 6.23], [3.48, 1.71, 6.54], [7.81, 7.53, 0.7], [5.16, 7.02, 4.1], [0.64, 1.41, 2.41], [4.35, 2.74, 7.38], [4.82, 5.0, 8.88], [7.67, 3.8, 6.46], [7.32, 7.47, 3.11], [1.93, 3.04, 7.71], [2.39, 6.2, 3.67], [3.49, 8.49, 5.2], [7.84, 4.92, 4.27], [7.04, 1.02, 2.56], [0.04, 4.21, 6.79], [2.57, 7.27, 1.37], [0.82, 7.78, 5.93], [5.64, 7.44, 8.18], [8.61, 7.97, 3.46], [0.53, 7.34, 2.47]], "Si": [[0.94, 0.53, 6.73], [8.3, 2.52, 5.19], [1.76, 1.4, 3.89], [1.27, 0.72, 0.76], [5.71, 8.83, 2.13]]}}, "density": {"method": "It's an input.", "g_per_cm3": 3.0}, "pressure": {"method": "The static pressure at that density, in r²SCAN+rVV10 by our DFT code.", "known_error": "It was within 1.5 GPa of VASP's in 19 films. It depends on the quench, and isn't a prediction of a deposited film's stress.", "gpa": 4.0}, "thermal_conductivity": {"method": "Calculated by the harmonic theory of Allen and Feldman, in r²SCAN+rVV10 without spin, by our plane-wave PAW DFT code. That relaxed the cell's atoms again at its volume, to 0.003 eV/Å, and found its force constants by perturbation theory, at 500 eV and the k-point (¼, ¼, ¼). They were interpolated to 4×4×4 wavevectors, with the long-ranged forces of the Born charges. A mode's diffusivity sums its couplings to the others by the heat flux, and we gave that sum's delta function a Gaussian's standard deviation of 2.6 meV, which is four spacings of the lower half of the modes. The modes have Bose–Einstein statistics, and the structure is frozen at every temperature. Anharmonicity, the long free paths of sound waves, any electrons' heat and a film's interfaces are left out.", "known_error": "It failed its check, and can read far too low. For 17 films of silicon nitride, silicon and carbon at room temperature, it gave a median 0.7 of the measured value, and 0.4 to 1.0 for eight in ten. It told them apart no better than one constant does. Hydrogenated silicon came out at a third of the measured value, and a bulk diamond-like carbon at under a tenth. Three carbon films read 0.8 to 1.5 at room temperature, and 0.4 to 0.9 at 100 K.", "cautions": ["Some of these results are doubtful; see the notes after them."], "at_300_k_w_per_m_k": 1.84, "along_x_y_and_z_at_300_k_w_per_m_k": [2.11, 1.48, 1.92], "by_temperature_w_per_m_k": {"100 K": 0.434, "150 K": 0.817, "200 K": 1.2, "250 K": 1.55, "300 K": 1.84, "400 K": 2.26, "500 K": 2.53, "600 K": 2.71}, "notes_on_the_results": {"cautions": ["In this cell, halving or doubling the Gaussian changes the value at 100 K by 32%."]}}, "dielectric_response": {"method": "Perturbation theory in r²SCAN+rVV10 by our DFT code, on a shifted 2×2×2 mesh, with the ions' part from the harmonic modes at Γ. One soft mode can dominate that part in a cell.", "known_error": "These weren't checked against measurements, and defect levels in a quenched cell's gap can inflate them. In 16 cells the electronic constant was a median 7% above that of a method in VASP, and the static one 11%.", "electronic_dielectric_constant": 12.5, "static_dielectric_constant": 15.9, "mean_born_charges_e": {"B": 1.02, "C": -0.38, "Si": 2.94}}, "run_times": ["r²SCAN+rVV10 relaxation, perturbation theory with a field and Allen–Feldman sums in our DFT code (103 atoms): 381 s on 16 vCPUs (AMD EPYC)."]}